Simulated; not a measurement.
{"material": "amorphous Si₀.₉Y₀.₁O₁.₉₅ on Ge", "family": "amorphous insulators on silicon, germanium and other cubic channels", "design": {"channel": "Ge", "host": "Si", "guest": "Y", "share": 0.1, "nitrogen": 0}, "what": "one periodic stack of amorphous Si₀.₉Y₀.₁O₁.₉₅ and Ge(001), with two interfaces", "formula": "Y4Ge88O104Si41", "method": "A stack is periodic, with two abrupt interfaces on Ge(001), and has no native oxide, interlayer, hydrogen or fixed charge. The insulator has just enough extra anions to take the electrons of the faces' cut bonds. The insulator was melted and quenched between the faces by the learned potential PET-MAD, with every mass set to 25 u, under restraints that keep the channel whole, its back bonds free of anions, the anions apart and the film unpolarised. Then r²SCAN relaxed it for up to about eight steps at one k-point, with the channel's inner planes held, and lined up the two sides by the potentials at their atoms. The insulator's edges are medians over 6 cells of the glass alone, which PET-MAD quenched and r²SCAN relaxed. They are from PBE0 with 1/ε∞ of exact exchange, in one snapshot of PET-MAD's zero-point and 300 K vibrations. The channel's edges are HSE06's at r²SCAN's lattice, with the valence edge raised as spin–orbit coupling raises r²SCAN's. The code is our DFT code, but for the channel's lattice and spin–orbit shift and the glass's ε∞, which are VASP's.", "check_against_measurements": {"summary": "This method failed its check, against internal photoemission from one group on 12 channels and photoemission from seven groups on silicon. Between channels, a change in the insulator's conduction edge over the channel's valence edge was 0.68 eV off (root mean square), where 0.5 was allowed and predicting no change gives 0.70. A change of insulator was 0.69 eV off for electrons, against 0.64, and 0.87 for holes, against 0.92. Without silica, both were about twice as far off as predicting no change. Against internal photoemission, the conduction edges of insulators other than silica lay 0.5 eV too low on silicon, on average, and 0.5 eV too high on germanium. Barriers for holes were 0.7 eV too high on average, and Al₂O₃'s and HfO₂'s on silicon 0.9 to 2.3 eV too high. Nine of the alloy channels weren't compared, SiGe among them. The channel's gap, which the barrier for electrons subtracts, is unchecked, as are the density, the permittivity and the bonds.", "properties": {}}, "caveats": ["The potential feels no long-range field, and it sets where the ions near the interface end up, and so the interface's dipole. Melting eight pairs again in r²SCAN moved their mean barriers by up to 0.7 eV, and the standard errors leave that out.", "A stack has a gap if r²SCAN gives it over 0.3 eV at its one k-point. The others are averaged in, and the mean is unsound if they are the majority.", "By our own rule, a cell is partly crystallised if its cations' strongest Bragg peak is over half a perfect crystal's. Glassy ones have 0.15 to 0.4 of it, and some lie between.", "The hybrid's gaps of these glasses can miss those of real films by about 2 eV either way. Silica's is 9.9 eV against a measured 8.9 (Afanas'ev and Stesmans, 2000)."], "this_stack": {"electron_barrier_ev": 5.287, "hole_barrier_ev": 2.948, "r2scan_gap_at_one_k_point_ev": 0.256}, "mean_of_all_stacks": {"electron_barrier_ev": 4.234, "hole_barrier_ev": 4.007, "percent_with_a_gap": 60.0}, "partly_crystallised": false, "strongest_bragg_peak_of_the_cations": 0.167, "mean_atom_of_the_channel_faces": {"bonds_to_insulator_anions": 1.812, "bonds_to_insulator_cations": 0.0, "bonds_along_the_face": 0.25, "share_with_under_four_bonds": 0.062}, "largest_force_left_ev_angstrom": 1.663, "quench_ps": 13.8, "structure_from_learned_potential": {"lattice_angstrom": [[11.361, 0.0, 0.0], [0.0, 11.361, 0.0], [0.0, 0.0, 33.103]], "sites_fractional": [["Ge", 0.9708, 0.9659, 0.4267], ["Ge", 0.3039, 0.2971, 0.4455], ["Ge", 0.0201, 0.5195, 0.4253], ["Ge", 0.2052, 0.7411, 0.4335], ["Ge", 0.5123, 0.0169, 0.4351], ["Ge", 0.7235, 0.2241, 0.4343], ["Ge", 0.4593, 0.4619, 0.4291], ["Ge", 0.766, 0.7622, 0.4202], ["Ge", 0.1396, 0.3652, 0.3915], ["Ge", 0.3711, 0.1331, 0.3909], ["Ge", 0.1178, 0.8728, 0.3828], ["Ge", 0.3629, 0.6262, 0.3917], ["Ge", 0.6201, 0.3708, 0.3888], ["Ge", 0.8684, 0.1234, 0.3893], ["Ge", 0.6186, 0.8825, 0.3866], ["Ge", 0.8807, 0.6225, 0.3811], ["Ge", 0.0012, 0.2496, 0.3471], ["Ge", 0.2523, 0.003, 0.3453], ["Ge", 0.9997, 0.7492, 0.34], ["Ge", 0.2475, 0.499, 0.3449], ["Ge", 0.4986, 0.2465, 0.3441], ["Ge", 0.7479, 0.0012, 0.3436], ["Ge", 0.495, 0.7484, 0.3465], ["Ge", 0.7467, 0.4954, 0.3443], ["Ge", 0.125, 0.125, 0.3003], ["Ge", 0.375, 0.375, 0.3003], ["Ge", 0.125, 0.625, 0.3003], ["Ge", 0.375, 0.875, 0.3003], ["Ge", 0.625, 0.125, 0.3003], ["Ge", 0.875, 0.375, 0.3003], ["Ge", 0.625, 0.625, 0.3003], ["Ge", 0.875, 0.875, 0.3003], ["Ge", 0.0, 0.0, 0.2574], ["Ge", 0.25, 0.25, 0.2574], ["Ge", 0.0, 0.5, 0.2574], ["Ge", 0.25, 0.75, 0.2574], ["Ge", 0.5, 0.0, 0.2574], ["Ge", 0.75, 0.25, 0.2574], ["Ge", 0.5, 0.5, 0.2574], ["Ge", 0.75, 0.75, 0.2574], ["Ge", 0.125, 0.375, 0.2145], ["Ge", 0.375, 0.125, 0.2145], ["Ge", 0.125, 0.875, 0.2145], ["Ge", 0.375, 0.625, 0.2145], ["Ge", 0.625, 0.375, 0.2145], ["Ge", 0.875, 0.125, 0.2145], ["Ge", 0.625, 0.875, 0.2145], ["Ge", 0.875, 0.625, 0.2145], ["Ge", 0.0, 0.25, 0.1716], ["Ge", 0.25, 0.0, 0.1716], ["Ge", 0.0, 0.75, 0.1716], ["Ge", 0.25, 0.5, 0.1716], ["Ge", 0.5, 0.25, 0.1716], ["Ge", 0.75, 0.0, 0.1716], ["Ge", 0.5, 0.75, 0.1716], ["Ge", 0.75, 0.5, 0.1716], ["Ge", 0.125, 0.125, 0.1287], ["Ge", 0.375, 0.375, 0.1287], ["Ge", 0.125, 0.625, 0.1287], ["Ge", 0.375, 0.875, 0.1287], ["Ge", 0.625, 0.125, 0.1287], ["Ge", 0.875, 0.375, 0.1287], ["Ge", 0.625, 0.625, 0.1287], ["Ge", 0.875, 0.875, 0.1287], ["Ge", 0.0001, 0.0072, 0.0861], ["Ge", 0.2499, 0.2479, 0.0845], ["Ge", 0.0039, 0.4973, 0.0859], ["Ge", 0.2489, 0.7584, 0.0854], ["Ge", 0.5022, 0.9922, 0.0882], ["Ge", 0.7527, 0.2542, 0.0883], ["Ge", 0.505, 0.5018, 0.0849], ["Ge", 0.7597, 0.7433, 0.0848], ["Ge", 0.1267, 0.3776, 0.0408], ["Ge", 0.3742, 0.1107, 0.0458], ["Ge", 0.0931, 0.8587, 0.043], ["Ge", 0.3911, 0.6414, 0.0451], ["Ge", 0.6373, 0.377, 0.0443], ["Ge", 0.8894, 0.1507, 0.045], ["Ge", 0.637, 0.8761, 0.0471], ["Ge", 0.8841, 0.6151, 0.0395], ["Ge", 0.9707, 0.2987, 0.993], ["Ge", 0.232, 0.9848, 0.0083], ["Ge", 0.0201, 0.6752, 0.9839], ["Ge", 0.2472, 0.5318, 0.0083], ["Ge", 0.5285, 0.2219, 0.0115], ["Ge", 0.7419, 0.033, 0.0136], ["Ge", 0.5163, 0.7655, 0.9999], ["Ge", 0.7938, 0.4566, 0.9989], ["O", 0.6503, 0.1192, 0.6265], ["O", 0.5773, 0.1801, 0.857], ["O", 0.9746, 0.9409, 0.8443], ["Si", 0.4119, 0.482, 0.8077], ["Si", 0.6332, 0.2364, 0.6547], ["O", 0.4839, 0.3742, 0.8291], ["O", 0.9222, 0.4614, 0.4605], ["O", 0.7701, 0.8253, 0.8501], ["O", 0.9242, 0.7958, 0.5958], ["O", 0.8822, 0.8301, 0.719], ["Si", 0.4274, 0.8642, 0.8512], ["O", 0.0975, 0.8279, 0.79], ["Si", 0.802, 0.7901, 0.6221], ["O", 0.1533, 0.3485, 0.6384], ["Y", 0.4332, 0.6131, 0.5829], ["O", 0.134, 0.4113, 0.8994], ["Si", 0.3926, 0.967, 0.9403], ["O", 0.2542, 0.2157, 0.7203], ["O", 0.4098, 0.3489, 0.7366], ["O", 0.7794, 0.7527, 0.9532], ["O", 0.4229, 0.9177, 0.8972], ["O", 0.4212, 0.0593, 0.5415], ["O", 0.7651, 0.054, 0.8491], ["O", 0.7633, 0.9193, 0.6381], ["O", 0.4378, 0.3082, 0.9018], ["Y", 0.3236, 0.296, 0.6615], ["O", 0.5944, 0.9691, 0.689], ["O", 0.4316, 0.9683, 0.8192], ["Si", 0.128, 0.9246, 0.5016], ["O", 0.6035, 0.6706, 0.5277], ["O", 0.2883, 0.4344, 0.792], ["O", 0.8465, 0.9529, 0.9857], ["O", 0.0933, 0.6268, 0.748], ["O", 0.4581, 0.9347, 0.4761], ["O", 0.4103, 0.0669, 0.7454], ["Si", 0.8703, 0.863, 0.9487], ["O", 0.1289, 0.4377, 0.5487], ["Si", 0.3, 0.0795, 0.7133], ["O", 0.7407, 0.2265, 0.6862], ["O", 0.3275, 0.1637, 0.4751], ["O", 0.3446, 0.1825, 0.846], ["O", 0.3802, 0.5781, 0.8425], ["O", 0.0392, 0.564, 0.9469], ["O", 0.8746, 0.2876, 0.7427], ["O", 0.1633, 0.6681, 0.0055], ["O", 0.5821, 0.5835, 0.6183], ["Si", 0.818, 0.596, 0.7846], ["O", 0.0005, 0.8063, 0.9563], ["Si", 0.2091, 0.1679, 0.8297], ["O", 0.0452, 0.0034, 0.4714], ["O", 0.5359, 0.875, 0.7581], ["O", 0.8569, 0.9404, 0.9095], ["Si", 0.9453, 0.7601, 0.5489], ["Si", 0.0604, 0.9603, 0.805], ["O", 0.3396, 0.7247, 0.6262], ["Si", 0.2538, 0.3884, 0.5331], ["O", 0.1255, 0.203, 0.8699], ["O", 0.8258, 0.4572, 0.7933], ["O", 0.2738, 0.2467, 0.5468], ["Si", 0.3826, 0.2402, 0.939], ["Si", 0.3062, 0.7446, 0.6738], ["O", 0.745, 0.5202, 0.953], ["Si", 0.4953, 0.9998, 0.7762], ["O", 0.3242, 0.0769, 0.6644], ["Si", 0.0368, 0.422, 0.6471], ["Si", 0.6856, 0.7838, 0.5432], ["O", 0.3566, 0.4736, 0.5461], ["O", 0.214, 0.8346, 0.4764], ["O", 0.5559, 0.4903, 0.6938], ["Si", 0.6779, 0.1402, 0.8244], ["O", 0.6991, 0.7584, 0.5901], ["Si", 0.6719, 0.7243, 0.8479], ["Si", 0.6344, 0.9849, 0.6415], ["O", 0.21, 0.8496, 0.6676], ["O", 0.2022, 0.9859, 0.727], ["O", 0.7921, 0.2758, 0.4789], ["O", 0.3067, 0.7913, 0.8484], ["O", 0.015, 0.2535, 0.9436], ["Si", 0.8429, 0.9422, 0.8604], ["O", 0.6781, 0.6472, 0.8902], ["Si", 0.5292, 0.4311, 0.7369], ["Si", 0.7953, 0.7274, 0.7059], ["O", 0.9777, 0.4792, 0.6065], ["O", 0.5041, 0.2368, 0.6733], ["O", 0.6147, 0.9029, 0.5316], ["Si", 0.6316, 0.59, 0.4883], ["O", 0.1044, 0.6308, 0.4502], ["O", 0.4599, 0.8929, 0.9759], ["O", 0.6536, 0.7508, 0.7071], ["Si", 0.8797, 0.2423, 0.6955], ["O", 0.1971, 0.2461, 0.79], ["O", 0.687, 0.6772, 0.4551], ["Y", 0.0166, 0.963, 0.7102], ["O", 0.6201, 0.1199, 0.4536], ["Si", 0.4723, 0.9269, 0.5263], ["O", 0.9519, 0.124, 0.6887], ["Si", 0.0672, 0.689, 0.7904], ["O", 0.5697, 0.6691, 0.9628], ["Si", 0.5515, 0.4693, 0.6444], ["O", 0.2195, 0.6331, 0.8981], ["O", 0.9324, 0.6631, 0.8034], ["O", 0.9929, 0.0272, 0.7704], ["O", 0.1918, 0.4202, 0.7246], ["O", 0.6397, 0.1299, 0.989], ["Si", 0.3057, 0.1271, 0.5224], ["O", 0.2546, 0.9597, 0.9566], ["O", 0.5084, 0.5335, 0.4737], ["Si", 0.1637, 0.5292, 0.924], ["O", 0.2032, 0.024, 0.5264], ["Si", 0.4606, 0.2601, 0.8558], ["O", 0.4259, 0.8025, 0.6932], ["O", 0.4283, 0.1042, 0.9433], ["O", 0.1523, 0.6308, 0.8243], ["O", 0.642, 0.3628, 0.6312], ["Si", 0.7747, 0.3391, 0.772], ["O", 0.5422, 0.7817, 0.848], ["O", 0.2338, 0.3825, 0.4832], ["O", 0.4132, 0.4469, 0.6325], ["O", 0.2695, 0.6288, 0.6987], ["O", 0.61, 0.0775, 0.7874], ["O", 0.7201, 0.4857, 0.4996], ["O", 0.7542, 0.2491, 0.8095], ["O", 0.4968, 0.5297, 0.772], ["Si", 0.5523, 0.847, 0.7103], ["O", 0.8677, 0.8589, 0.4443], ["O", 0.8087, 0.6151, 0.7365], ["O", 0.1754, 0.0313, 0.8224], ["O", 0.5288, 0.926, 0.6165], ["O", 0.9044, 0.4022, 0.5363], ["O", 0.2638, 0.4929, 0.9577], ["Si", 0.154, 0.5525, 0.7121], ["O", 0.9835, 0.6234, 0.5441], ["O", 0.8195, 0.7813, 0.525], ["Si", 0.6929, 0.6471, 0.9378], ["Si", 0.1269, 0.2734, 0.9116], ["O", 0.6467, 0.3637, 0.7521], ["O", 0.4366, 0.3046, 0.9791], ["Si", 0.0003, 0.4866, 0.5593], ["O", 0.3979, 0.8327, 0.5518], ["O", 0.0478, 0.8477, 0.532], ["Si", 0.8363, 0.4054, 0.4942], ["O", 0.0642, 0.5392, 0.6751], ["O", 0.8197, 0.6967, 0.6581], ["O", 0.2402, 0.2372, 0.9398], ["Si", 0.2676, 0.3322, 0.7551], ["Si", 0.2646, 0.6564, 0.8516], ["O", 0.7035, 0.6439, 0.8101], ["Y", 0.3487, 0.926, 0.6161], ["O", 0.9333, 0.3491, 0.669]]}, "structure_after_r2scan": {"lattice_angstrom": [[11.361, 0.0, 0.0], [0.0, 11.361, 0.0], [0.0, 0.0, 33.103]], "sites_fractional": [["Ge", 0.9657, 0.961, 0.4254], ["Ge", 0.3075, 0.2909, 0.4448], ["Ge", 0.0218, 0.5075, 0.4248], ["Ge", 0.2031, 0.7316, 0.4314], ["Ge", 0.5119, 0.008, 0.4341], ["Ge", 0.7168, 0.2202, 0.4332], ["Ge", 0.4587, 0.4556, 0.4293], ["Ge", 0.7579, 0.7617, 0.4203], ["Ge", 0.1408, 0.3631, 0.3877], ["Ge", 0.3714, 0.1233, 0.3884], ["Ge", 0.1131, 0.8664, 0.3828], ["Ge", 0.3654, 0.6219, 0.3924], ["Ge", 0.6178, 0.3668, 0.389], ["Ge", 0.8674, 0.1247, 0.3901], ["Ge", 0.6182, 0.8807, 0.3829], ["Ge", 0.874, 0.6153, 0.3832], ["Ge", 0.9998, 0.2479, 0.3461], ["Ge", 0.2469, 0.9977, 0.3448], ["Ge", 0.9933, 0.7426, 0.3408], ["Ge", 0.2492, 0.5, 0.3441], ["Ge", 0.4968, 0.2451, 0.3439], ["Ge", 0.7494, 0.0034, 0.3431], ["Ge", 0.4923, 0.7449, 0.3456], ["Ge", 0.7427, 0.4913, 0.3441], ["Ge", 0.125, 0.125, 0.3003], ["Ge", 0.375, 0.375, 0.3003], ["Ge", 0.125, 0.625, 0.3003], ["Ge", 0.375, 0.875, 0.3003], ["Ge", 0.625, 0.125, 0.3003], ["Ge", 0.875, 0.375, 0.3003], ["Ge", 0.625, 0.625, 0.3003], ["Ge", 0.875, 0.875, 0.3003], ["Ge", 0.0, 0.0, 0.2574], ["Ge", 0.25, 0.25, 0.2574], ["Ge", 0.0, 0.5, 0.2574], ["Ge", 0.25, 0.75, 0.2574], ["Ge", 0.5, 0.0, 0.2574], ["Ge", 0.75, 0.25, 0.2574], ["Ge", 0.5, 0.5, 0.2574], ["Ge", 0.75, 0.75, 0.2574], ["Ge", 0.125, 0.375, 0.2145], ["Ge", 0.375, 0.125, 0.2145], ["Ge", 0.125, 0.875, 0.2145], ["Ge", 0.375, 0.625, 0.2145], ["Ge", 0.625, 0.375, 0.2145], ["Ge", 0.875, 0.125, 0.2145], ["Ge", 0.625, 0.875, 0.2145], ["Ge", 0.875, 0.625, 0.2145], ["Ge", 0.0, 0.25, 0.1716], ["Ge", 0.25, 0.0, 0.1716], ["Ge", 0.0, 0.75, 0.1716], ["Ge", 0.25, 0.5, 0.1716], ["Ge", 0.5, 0.25, 0.1716], ["Ge", 0.75, 0.0, 0.1716], ["Ge", 0.5, 0.75, 0.1716], ["Ge", 0.75, 0.5, 0.1716], ["Ge", 0.125, 0.125, 0.1287], ["Ge", 0.375, 0.375, 0.1287], ["Ge", 0.125, 0.625, 0.1287], ["Ge", 0.375, 0.875, 0.1287], ["Ge", 0.625, 0.125, 0.1287], ["Ge", 0.875, 0.375, 0.1287], ["Ge", 0.625, 0.625, 0.1287], ["Ge", 0.875, 0.875, 0.1287], ["Ge", 0.0006, 0.0057, 0.0859], ["Ge", 0.2493, 0.2467, 0.0839], ["Ge", 0.0038, 0.4958, 0.0852], ["Ge", 0.248, 0.759, 0.0847], ["Ge", 0.5008, 0.9916, 0.0881], ["Ge", 0.7504, 0.2551, 0.0874], ["Ge", 0.5031, 0.5017, 0.0846], ["Ge", 0.7581, 0.7436, 0.0847], ["Ge", 0.1241, 0.3747, 0.0392], ["Ge", 0.372, 0.108, 0.0445], ["Ge", 0.0785, 0.8468, 0.0427], ["Ge", 0.3861, 0.6381, 0.0436], ["Ge", 0.6293, 0.3733, 0.0424], ["Ge", 0.8828, 0.1437, 0.044], ["Ge", 0.6333, 0.8742, 0.046], ["Ge", 0.8814, 0.6141, 0.0389], ["Ge", 0.962, 0.2943, 0.9935], ["Ge", 0.2346, 0.9626, 0.0115], ["Ge", 0.0138, 0.6736, 0.9823], ["Ge", 0.2413, 0.5286, 0.006], ["Ge", 0.5226, 0.2177, 0.0087], ["Ge", 0.7346, 0.0298, 0.0104], ["Ge", 0.514, 0.7619, 0.999], ["Ge", 0.7893, 0.4537, 0.999], ["O", 0.6559, 0.1217, 0.6232], ["O", 0.5519, 0.165, 0.8549], ["O", 0.9389, 0.9236, 0.8326], ["Si", 0.3796, 0.4624, 0.8045], ["Si", 0.6084, 0.2417, 0.6464], ["O", 0.4544, 0.355, 0.8244], ["O", 0.9467, 0.4222, 0.4601], ["O", 0.7473, 0.804, 0.8536], ["O", 0.927, 0.7872, 0.5952], ["O", 0.8368, 0.831, 0.7224], ["Si", 0.4037, 0.8484, 0.849], ["O", 0.077, 0.813, 0.7831], ["Si", 0.8043, 0.7845, 0.6214], ["O", 0.13, 0.3278, 0.6343], ["Y", 0.3893, 0.6117, 0.583], ["O", 0.121, 0.3994, 0.8988], ["Si", 0.3858, 0.9545, 0.9382], ["O", 0.2207, 0.1864, 0.7159], ["O", 0.386, 0.3154, 0.7342], ["O", 0.7629, 0.7513, 0.9457], ["O", 0.3966, 0.9098, 0.8931], ["O", 0.4202, 0.045, 0.5408], ["O", 0.7311, 0.0288, 0.8421], ["O", 0.7694, 0.9181, 0.6355], ["O", 0.4098, 0.2956, 0.8979], ["Y", 0.3012, 0.2893, 0.6599], ["O", 0.5936, 0.9682, 0.6845], ["O", 0.4095, 0.9461, 0.8142], ["Si", 0.127, 0.917, 0.4992], ["O", 0.6121, 0.6526, 0.528], ["O", 0.2576, 0.4139, 0.7876], ["O", 0.8321, 0.9487, 0.9801], ["O", 0.0727, 0.6055, 0.745], ["O", 0.4591, 0.9237, 0.4749], ["O", 0.3768, 0.0341, 0.7397], ["Si", 0.8578, 0.8582, 0.9437], ["O", 0.1055, 0.4102, 0.5452], ["Si", 0.2772, 0.0578, 0.7058], ["O", 0.7082, 0.2595, 0.6803], ["O", 0.3384, 0.157, 0.474], ["O", 0.3223, 0.1623, 0.842], ["O", 0.3499, 0.5587, 0.8389], ["O", 0.0273, 0.5526, 0.948], ["O", 0.8425, 0.2774, 0.7408], ["O", 0.1621, 0.6663, 0.0001], ["O", 0.5362, 0.5918, 0.6195], ["Si", 0.7906, 0.5859, 0.7829], ["O", 0.9866, 0.798, 0.9517], ["Si", 0.1847, 0.1511, 0.8285], ["O", 0.0447, 0.9969, 0.4694], ["O", 0.5281, 0.8682, 0.7526], ["O", 0.8521, 0.9371, 0.9039], ["Si", 0.9476, 0.7514, 0.548], ["Si", 0.0408, 0.9451, 0.7992], ["O", 0.2902, 0.7429, 0.6269], ["Si", 0.2364, 0.3759, 0.5307], ["O", 0.1073, 0.1917, 0.8691], ["O", 0.798, 0.447, 0.7911], ["O", 0.2718, 0.2373, 0.5444], ["Si", 0.3671, 0.2281, 0.9374], ["Si", 0.288, 0.7513, 0.6758], ["O", 0.748, 0.5152, 0.9518], ["Si", 0.4711, 0.9846, 0.7724], ["O", 0.3009, 0.0557, 0.6578], ["Si", 0.0237, 0.4136, 0.6449], ["Si", 0.6871, 0.7685, 0.5434], ["O", 0.3281, 0.4739, 0.5433], ["O", 0.2125, 0.8271, 0.4739], ["O", 0.5214, 0.4661, 0.6907], ["Si", 0.6482, 0.1263, 0.8212], ["O", 0.7015, 0.7462, 0.5907], ["Si", 0.6472, 0.7062, 0.849], ["Si", 0.6406, 0.9872, 0.6378], ["O", 0.1847, 0.8647, 0.6761], ["O", 0.1779, 0.9397, 0.7105], ["O", 0.7759, 0.276, 0.4785], ["O", 0.2835, 0.7753, 0.8445], ["O", 0.0002, 0.2454, 0.9436], ["Si", 0.8177, 0.9257, 0.8563], ["O", 0.6508, 0.625, 0.89], ["Si", 0.4988, 0.4085, 0.7345], ["Si", 0.7687, 0.7202, 0.7048], ["O", 0.9631, 0.4717, 0.6048], ["O", 0.4769, 0.2216, 0.6612], ["O", 0.6149, 0.886, 0.5303], ["Si", 0.6297, 0.5916, 0.4843], ["O", 0.1005, 0.6231, 0.4486], ["O", 0.4721, 0.8824, 0.9683], ["O", 0.628, 0.74, 0.6971], ["Si", 0.8455, 0.2506, 0.6924], ["O", 0.1733, 0.2224, 0.7866], ["O", 0.6528, 0.6991, 0.4531], ["Y", 0.9539, 0.9661, 0.7058], ["O", 0.6148, 0.1137, 0.4517], ["Si", 0.4735, 0.9129, 0.5251], ["O", 0.8998, 0.1241, 0.6829], ["Si", 0.0446, 0.6742, 0.7867], ["O", 0.567, 0.6521, 0.9661], ["Si", 0.5141, 0.4668, 0.6409], ["O", 0.1957, 0.622, 0.8955], ["O", 0.9087, 0.6518, 0.7988], ["O", 0.9973, 0.0222, 0.7622], ["O", 0.185, 0.4051, 0.7179], ["O", 0.6346, 0.1285, 0.9854], ["Si", 0.3077, 0.1178, 0.5205], ["O", 0.255, 0.9373, 0.9597], ["O", 0.5099, 0.521, 0.4746], ["Si", 0.1487, 0.5176, 0.9237], ["O", 0.205, 0.0154, 0.5234], ["Si", 0.4342, 0.2437, 0.8532], ["O", 0.4088, 0.8202, 0.6871], ["O", 0.415, 0.0932, 0.94], ["O", 0.1265, 0.6185, 0.8215], ["O", 0.6032, 0.3672, 0.6216], ["Si", 0.7454, 0.3275, 0.7714], ["O", 0.5185, 0.7654, 0.8469], ["O", 0.2225, 0.3675, 0.4807], ["O", 0.3747, 0.4464, 0.6295], ["O", 0.2567, 0.6346, 0.7005], ["O", 0.5748, 0.0772, 0.7825], ["O", 0.7397, 0.5042, 0.4805], ["O", 0.7289, 0.2348, 0.8081], ["O", 0.4599, 0.5105, 0.7673], ["Si", 0.5423, 0.8482, 0.7047], ["O", 0.8602, 0.8573, 0.4438], ["O", 0.7768, 0.6075, 0.7347], ["O", 0.1496, 0.0139, 0.8214], ["O", 0.5391, 0.9263, 0.6112], ["O", 0.8777, 0.4105, 0.5353], ["O", 0.2549, 0.4854, 0.9553], ["Si", 0.1454, 0.5417, 0.7096], ["O", 0.9897, 0.6159, 0.5428], ["O", 0.8206, 0.7688, 0.5247], ["Si", 0.6826, 0.6356, 0.9371], ["Si", 0.1111, 0.262, 0.9115], ["O", 0.6176, 0.3492, 0.7513], ["O", 0.4293, 0.2954, 0.975], ["Si", 0.9867, 0.4777, 0.5577], ["O", 0.3971, 0.8189, 0.5505], ["O", 0.0465, 0.8401, 0.5297], ["Si", 0.8351, 0.4022, 0.4896], ["O", 0.0683, 0.533, 0.6693], ["O", 0.8205, 0.6963, 0.6589], ["O", 0.2244, 0.2233, 0.9395], ["Si", 0.2429, 0.3079, 0.752], ["Si", 0.2387, 0.642, 0.8494], ["O", 0.6781, 0.6333, 0.8088], ["Y", 0.3608, 0.9298, 0.6105], ["O", 0.9189, 0.3549, 0.6706]]}, "definitions": "The barrier for holes is the channel's valence edge less the insulator's, and that for electrons is the insulator's conduction edge less the channel's. By our own rule, the glass's valence edge passes over one filled level for every 20 anions, which in oxides usually puts it 0.2 to 0.7 eV under the highest, and with nitrogen can put it further. Its conduction edge passes over up to as many empty levels that are spread over fewer than ten atoms.", "run_times": ["r²SCAN and HSE06 on the channel's crystal in our DFT code (8 atoms): 44 s on 16 vCPUs (Intel Xeon).", "melt, quench and vibrations of the glass with PET-MAD, 6 runs (115 atoms): 2,351 to 2,452 s each on 4 vCPUs (AMD EPYC).", "r²SCAN relaxation of the glass in our DFT code, 6 runs (115 atoms): 103 to 440 s each on 16 vCPUs (AMD EPYC).", "levels of the glass in our DFT code, once with HSE06 and twice with dielectric-dependent PBE0, 6 runs (115 atoms): 226 to 365 s each on 16 vCPUs (AMD EPYC).", "melt and quench of the insulator on the channel with PET-MAD, 10 runs (237 atoms): 557 to 1,557 s each on 16 vCPUs (AMD EPYC, Intel Xeon).", "r²SCAN relaxation of the stack in our DFT code, 10 runs (237 atoms): 223 to 497 s each on 16 vCPUs (AMD EPYC, Intel Xeon)."]}